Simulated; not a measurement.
{"formula": "Sm2Mo2O7", "space_group": "I4_1/a", "property": "band gap and magnetic moments under pressure", "method": {"name": "r²SCAN+U (U = 2.7 eV on Mo), from cells of slightly less and more volume with the shape and atoms relaxed, at 0 K", "program": "our DFT code", "known_error": "In our tests of r²SCAN on nine mostly stiff crystals without moments, the gap's dE/d ln V was on average 1.0 eV from the measured one and its dE/dP 7 meV per GPa, though a soft crystal's error per GPa can be many times that, and those tests say nothing of a magnet's slopes; none of those tests used our PAW files with 4f in the core."}, "notes": ["With 4f held in the core, the band edges are those of the other electrons, and the real crystal may have a 4f level between them.", "The remaining notes are on the crystal's structure and ground state.", "Sm is calculated as trivalent, with its 4f electrons held in the core, so their moment and levels are left out. Its PAW file is pslibrary's, regenerated with an added f projector that was set by agreement with VASP.", "Sm's empty 4f level may really lie below the conduction band, and narrow the gap.", "The gap in r²SCAN+U may be too narrow, but a U on Mo or W can also open a gap in a crystal that is really a metal.", "r²SCAN+U can choose the wrong magnetic order, or give one to a crystal that really has none.", "With a U, an order of the d orbitals can distort a crystal far more than it really does."], "structure": {"origin_choice": 2, "cell": {"a": 7.381, "c": 10.414}, "sites": [["Sm", "8c", 0, 0, 0], ["Mo", "8d", 0, 0, 0.5], ["O", "4a", 0, 0.25, 0.125], ["O", "8e", 0, 0.25, 0.4164], ["O", "16f", 0.2081, 0.0383, 0.6322]], "relaxed_in": "r²SCAN+U (U = 2.7 eV on Mo)", "starting_structure": "a calculated one from the Materials Project"}, "values": {"gap_slope_with_pressure_meV_per_GPa": -11.6, "gap_slope_with_log_volume_eV": 2.26, "least_direct_gap_slope_with_log_volume_eV": 1.37, "log_moment_slope_with_log_volume": 0.16, "hydrostatic_bulk_modulus_GPa": 195}, "ground_state": {"method": "r²SCAN+U", "program": "our DFT code", "energy_above_hull_meV_per_atom": 0, "band_gap_eV": 0.8, "magnetic_order_without_4f_moments": "ferromagnetic"}, "notes_on_the_results": {"notes": ["With 2% less and more volume (steps of 0.02 in ln V), and the shape and atoms relaxed, in the same magnetic order, the pressure changes by +4.06 and −3.72 GPa, which is a bulk modulus of 195 GPa. Each 1% of volume changes a by 0.33% and c by 0.34%.", "The r²SCAN+U gap changes by −46 meV when squeezed and by +44 meV when stretched, so dE/d ln V is 2.26 eV and dE/dP is −11.6 meV per GPa.", "The least direct gap changes by −28 meV when squeezed and by +27 meV when stretched, so its dE/d ln V is 1.37 eV and its dE/dP is −7.0 meV per GPa.", "The integral of the spin density's size, which is 0.38 μB per atom, changes by −0.31% when squeezed and by +0.34% when stretched, so d ln m/d ln V is 0.16. The net moment doesn't change.", "The remaining notes are on the crystal's structure and ground state.", "The crystal's relaxation began in space group Fd-3m with 22 atoms in the primitive cell, and didn't keep that symmetry.", "The gap depends on the magnetic order: on the k-points of the final runs in r²SCAN+U, an order with opposed spins at +13.8 meV per Mo has a gap about 0.3 eV wider than the given order's."]}, "run_times": {"this_property": ["Our DFT code, r²SCAN+U relaxation in a fixed cell, 5 runs (22 atoms, 5×5×5 k-mesh, spin-polarised): from 15 s (1 step) to 40 s (4 steps) on 16 vCPUs (AMD EPYC), summing to 2.2 min.", "Our DFT code, r²SCAN+U single point with band energies, 3 runs (22 atoms, 5×5×5 k-mesh, bands at 18 k-points, spin-polarised): 15 to 18 s each on 16 vCPUs (AMD EPYC), summing to 51 s.", "Together these used 48 vCPU-minutes."]}}